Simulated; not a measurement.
{"formula": "MgO", "space_group": "Fm-3m", "property": "band gap", "method": {"name": "HSE06, without phonons or spin–orbit coupling, but for the values that name the coupling", "program": "dft", "known_error": "In our tests on four oxides of alkali or alkaline-earth metals to which it gave over 4 eV, HSE06 was 1.0 to 1.7 eV narrower than the measured band gap."}, "notes": ["In hindsight, the tests on four oxides probably overstate HSE06's error by about a fifth, since for Li₂O and CaO they set its indirect gap against a measured one that is probably direct. With its direct gaps for those two, HSE06 is about 0.8 to 1.35 eV too narrow."], "caution": "The crystal's structure or ground state is in some doubt; see the notes after the results.", "structure": {"cell": {"a": 4.204}, "sites": [["Mg", "4a", 0, 0, 0], ["O", "4b", 0.5, 0.5, 0.5]], "relaxed_in": "r²SCAN", "starting_structure": "a measured one from the Crystallography Open Database"}, "values": {"band_gap_eV": 6.54, "gap_type": "direct", "valence_top_at": "Γ", "conduction_bottom_at": "Γ", "least_direct_gap_eV": 6.54, "band_gap_with_spin_orbit_eV": 6.53}, "measured": ["The measured band gap is 7.83 eV, at a low temperature, taken here to be of the form with space group Fm-3m (quoted by Przeździecka et al., Nanoscale Research Letters, 2021).", "A measured gap includes the effects of vibrations and of spin–orbit coupling, which usually narrow it, and an optical one is lower again by the exciton's binding. Where the gap is indirect, a value that isn't said to be direct or indirect may be the lowest direct gap.", "Measured: band gap 7.8 eV (rock-salt, approximate).", "Measured: band gap 7.8 eV (magnesia).", "Measured: band gap 7.77 eV.", "Measured: band gap 7.83 eV."], "ground_state": {"method": "r²SCAN", "program": "dft", "energy_above_hull_meV_per_atom": 0, "band_gap_eV": 5.68, "magnetic_order": "none"}, "notes_on_the_results": {"notes": ["The gap with spin–orbit coupling is HSE06's, less the 0.01 eV that the coupling takes from the gap in r²SCAN on this structure.", "The remaining notes are on the crystal's structure and ground state.", "Learned potentials relaxed some other structures of this formula and put them higher, and DFT didn't calculate them, so one may still be lower."]}, "run_times": {"this_property": ["HSE06 single point (2 atoms, 7×7×7 k-mesh): 2 s on 16 vCPUs (Intel Xeon).", "r²SCAN+SOC single point with band energies (2 atoms, 8×8×8 k-mesh, with a search for the band edges): 2 s on 4 vCPUs (Intel Xeon).", "Together these used 40 vCPU-seconds.", "Of these, the runs added for a study of the band edges with spin–orbit coupling used 8 vCPU-seconds."]}}